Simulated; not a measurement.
{"formula": "Sc6Au5Ga", "space_group": "Cmmm", "property": "relaxed structure and formation energy", "method": {"name": "r²SCAN", "program": "our DFT code", "known_error": "On alloys and other crystals with few anions or none in our tests, it missed measured formation enthalpies by 0.05 eV per atom and volumes by 1.5% on average. Its competing phases and elements may have used any of our builds. Put on one zero, their energies agreed within 0.13 meV per atom in nine of ten, but about one magnetic run in fifty ended in another state."}, "notes": ["A learned potential took the relaxation's first steps, and DFT finished it. No distortion of lower symmetry was looked for, except any that an order of spins or orbitals brings, so the crystal may be unstable against one.", "The values with spin–orbit coupling rest on a further run, with no atom moved. All the others leave it out. In our tests on six compounds, our DFT code and VASP differed by 0.01 eV per atom on average in the coupling's effect on the formation energy.", "The hull is built from a list of measured and predicted phases of these elements, in the same method. Most of those were relaxed by a learned potential and then loosely by DFT, which in a few left the potential's cell as it was.", "In our tests the cohesive energies of 22 transition metals missed by 0.4 eV per atom on average, and a compound carries its elements' errors in proportion.", "The states at the Fermi level are averaged over about 0.1 eV.", "A label such as Sc1 counts that element's sites, in the structure's order.", "The formation energy is relative to hcp Sc (ferromagnetic in r²SCAN, unlike the real metal; the moments lower that metal by about 40 meV per Sc atom), fcc Au and α-Ga.", "Our list of phases has no other structure of this formula, so none was compared."], "structure": {"cell": {"a": 4.75, "b": 14.376, "c": 6.792}, "sites": [["Sc", "4k", 0, 0, 0.2431], ["Sc", "8n", 0, 0.3327, 0.2529], ["Au", "2b", 0.5, 0, 0], ["Au", "4i", 0, 0.1725, 0], ["Au", "4j", 0, 0.1527, 0.5], ["Ga", "2c", 0.5, 0, 0.5]], "relaxed_in": "r²SCAN", "before_relaxation": {"source": "a calculated one from the Alexandria database", "space_group": "Cmmm", "cell": {"a": 4.772, "b": 14.413, "c": 6.871}, "sites": [["Sc", "4k", 0, 0, 0.244], ["Sc", "8n", 0, 0.3332, 0.2524], ["Au", "2b", 0.5, 0, 0], ["Au", "4i", 0, 0.1713, 0], ["Au", "4j", 0, 0.1549, 0.5], ["Ga", "2c", 0.5, 0, 0.5]]}}, "values": {"formation_energy_eV_per_atom": -0.826, "energy_above_hull_meV_per_atom": 4, "cohesive_energy_eV_per_atom": 4.5, "band_gap_eV": 0.0, "states_at_fermi_level_per_eV_per_atom": 0.56, "unenhanced_sommerfeld_coefficient_mJ_per_K2_per_mol_of_atoms": 1.32, "density_g_per_cm3": 9.48, "volume_Å3_per_atom": 19.33, "magnetic_order": "none", "formation_energy_with_spin_orbit_eV_per_atom": -0.855, "band_gap_with_spin_orbit_eV": 0.0, "states_at_fermi_level_with_spin_orbit_per_eV_per_atom": 0.55, "dimensions_of_bonding": 3, "is_polar": false, "nearest_neighbours_Å": {"Sc–Au": 2.8, "Sc–Ga": 2.93}, "neighbours": {"Sc1": "6 Au (2 at 2.80, 2 at 2.89 and 2 at 2.98 Å), 2 Ga at 2.95 Å and 6 Sc (1 at 3.30, 4 at 3.38 and 1 at 3.49 Å)", "Sc2": "7 Au at 2.87 to 3.08 Å, 1 Ga at 2.93 Å and 6 Sc (3 at 3.36, 2 at 3.38 and 1 at 3.44 Å)", "Au1": "8 Sc (4 at 2.89 and 4 at 2.96 Å), 2 Ga at 3.40 Å and 4 Au at 3.43 Å", "Au2": "8 Sc (2 at 2.87, 4 at 2.93 and 2 at 2.98 Å) and 6 Au (2 at 3.26, 2 at 3.41 and 2 at 3.43 Å)", "Au3": "8 Sc (2 at 2.80, 4 at 2.92 and 2 at 3.08 Å), 2 Ga at 3.23 Å and 2 Au at 3.41 Å", "Ga": "8 Sc (4 at 2.93 and 4 at 2.95 Å) and 6 Au (4 at 3.23 and 2 at 3.40 Å)"}, "lowest_mixture_of_other_formulas": [{"formula": "ScAu", "space_group": "Cmcm", "share_of_atoms": 0.833, "formation_energy_eV_per_atom": -0.86, "structure_is_by_analogy": true}, {"formula": "ScGa", "space_group": "Cmcm", "share_of_atoms": 0.167, "formation_energy_eV_per_atom": -0.683, "structure_is_from": "the Materials Project"}], "energy_above_that_mixture_meV_per_atom": 4}, "notes_on_the_results": {"notes": ["The ScAu in the mixture lies 5 meV per atom below a measured form, which is in space group Pm-3m (COD 1510291).", "The relaxed crystal is itself among the listed phases, one from Alexandria.", "No lower state came from starting with parallel or opposed spins."]}, "run_times": {"relaxation_and_ground_state": ["The learned potential PET-MAD, first guess at the structure, which DFT may not use (12 atoms): 18 s on 4 vCPUs (AMD EPYC).", "Our DFT code, r²SCAN single point, 8 runs (12 atoms): from 14 s (144 k-points, light settings) to 31 s (144 k-points, spin-polarised, light settings) on 4 vCPUs (AMD EPYC), summing to 3.1 min.", "Our DFT code, r²SCAN single point, 4 runs: from 9 s (12 atoms, 384 k-points) to 21 s (24 atoms, 72 k-points, spin-polarised, light settings) on 16 vCPUs (AMD EPYC), summing to 53 s.", "Our DFT code, r²SCAN relaxation, 2 runs (12 atoms): 11 s (160 k-points, 5 steps) and 17 s (384 k-points, 4 steps) on 16 vCPUs (AMD EPYC).", "Our DFT code, r²SCAN single point with band energies (12 atoms, 192 k-points, bands at 190 k-points): 12 s on 16 vCPUs (AMD EPYC).", "Our DFT code, r²SCAN single point with density of states (12 atoms, 72 k-points, 576-point k-mesh for the density of states): 10 s on 16 vCPUs (AMD EPYC).", "Our DFT code, r²SCAN+SOC single point with density of states (12 atoms, 72 k-points, 576-point k-mesh for the density of states): 34 s on 16 vCPUs (AMD EPYC).", "Together these used 50 vCPU-minutes."]}}